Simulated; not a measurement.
{"formula": "AuSn4As3", "space_group": "R3m", "property": "plasma frequency and Fermi velocity", "method": {"name": "r²SCAN+rVV10", "program": "The DFT code and BoltzTraP2 26.3.1", "known_error": "In our tests on 28 metals, its plasma frequencies missed the measured ones by 13% in the median and were mostly too high, most of all in the magnets Fe and FeSn, at 1.7 and 2.6 times the measured."}, "notes": ["BoltzTraP2 interpolated the bands from 266 irreducible k-points. The sums over the Fermi surface are at 300 K, without spin–orbit coupling. The plasma frequency is Drude's, unscreened. All electrons are taken to have one mean free path λ, which isn't calculated. Correlations that make electrons heavier are left out."], "values": {"plasma_frequency_eV": 2.65, "rms_fermi_velocity_1e5_m_per_s": 5.89, "resistivity_times_mean_free_path_1e-16_ohm_m2": 45.3, "lowest_plasma_frequency_eV": 1.2, "highest_plasma_frequency_eV": 3.14, "resistivity_times_mean_free_path_along_best_axis_1e-16_ohm_m2": 33.3, "resistivity_times_mean_free_path_along_worst_axis_1e-16_ohm_m2": 164}, "structure": {"cell": {"a": 4.068, "c": 50.571}, "sites": [["Au", "3a", 0, 0, 0], ["Sn", "3a", 0, 0, 0.0525], ["Sn", "3a", 0, 0, 0.3083], ["Sn", "3a", 0, 0, 0.5634], ["Sn", "3a", 0, 0, 0.7978], ["As", "3a", 0, 0, 0.2563], ["As", "3a", 0, 0, 0.4884], ["As", "3a", 0, 0, 0.7447]], "relaxed_in": "r²SCAN+rVV10", "starting_structure": "a calculated one from the Alexandria database"}, "ground_state": {"method": "r²SCAN+rVV10", "program": "dft", "energy_above_hull_meV_per_atom": 107, "magnetic_order": "none"}, "notes_on_the_results": {"notes": ["The plasma frequency is 3.14 eV in the ab plane and 1.20 along c, with a root mean square of 2.65. On their own k-mesh, these sums have 0.23 states per eV and atom at the Fermi level.", "The resistivity times λ is 33.3 × 10⁻¹⁶ Ω m² in the ab plane and 164 along c, with a harmonic mean of 45.3."]}, "run_times": {"this_property": ["r²SCAN+rVV10 single point with band energies (8 atoms, 200 k-points, bands at 40 k-points): 24 s on 4 vCPUs (AMD EPYC).", "r²SCAN+rVV10 single point with band energies, 4 runs (8 atoms, 200 k-points): from 16 s (bands at 111 k-points) to 36 s (bands at 320 k-points) on 16 vCPUs (AMD EPYC), summing to 1.8 min.", "BoltzTraP2, band interpolation and Boltzmann transport, 3 runs (8 atoms): from 3 s (4 bands, 111 irreducible k-points) to 4 s (3 bands, 40 irreducible k-points) on 4 vCPUs (AMD EPYC), summing to 10 s.", "Together these used 32 vCPU-minutes."]}}